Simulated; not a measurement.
{"formula": "Tl3AgPu2Se6", "space_group": "C2/m", "property": "magnetic ground state among collinear orders", "method": {"name": "r²SCAN+rVV10", "program": "dft", "known_error": "On compounds of Ce, Yb and the actinides in our tests, it told rightly whether a magnet has a net moment or is an antiferromagnet in 29 of 41, and gave moments to 30 of 43 that have no magnetic order."}, "notes": ["The moments are spins alone, and a site's is that within a sphere whose radius is about 0.4 of its atom's shortest bond.", "A label such as Se1 counts that element's sites, in the structure's order.", "The values with spin–orbit coupling rest on a further run, with no atom moved and the spins started along c. All the others leave it out. A small change in an actinide's spin doesn't show that the coupling matters little.", "A partly filled 5f shell has several states in r²SCAN, and a calculation can end in one that is up to 0.1 eV per atom above the lowest, with another gap and another ranking of the magnetic orders.", "The moments on plutonium are the spins alone, without the orbital moment, which opposes the spin and is usually as large or larger. The real moments on plutonium, and their order, may be quite different, or they may vanish. With five 5f electrons plutonium's real moment is about 1 μB at most, and with six it is zero, so a larger spin here doesn't mean a larger real moment.", "r²SCAN puts the filled 5f levels of plutonium too high and the empty ones too low, so the real gap may be much wider than r²SCAN's.", "The ground state's band edges weren't searched for again with spin–orbit coupling, so its gap with that may be too wide. The ground state's two gaps alone don't show whether spin–orbit coupling has inverted the bands.", "With spin–orbit coupling a gap in r²SCAN+rVV10 is usually too narrow, unless the bands are inverted, so it needn't be nearer the real one than the gap without."], "caution": "Some of these results are doubtful; see the notes after them.", "structure": {"cell": {"a": 7.202, "b": 12.502, "c": 7.852, "beta": 107.54}, "sites": [["Tl", "2a", 0, 0, 0], ["Tl", "4g", 0, 0.3379, 0], ["Ag", "2d", 0, 0.5, 0.5], ["Pu", "4h", 0, 0.1675, 0.5], ["Se", "4i", 0.2286, 0, 0.6991], ["Se", "8j", 0.2406, 0.3286, 0.7092]], "relaxed_in": "r²SCAN+rVV10", "starting_structure": "a calculated one from the Alexandria database"}, "values": {"magnetic_order": "antiferromagnetic", "kind_of_order_is_decided_in_this_method": true, "net_moment_μB_per_formula_unit": 0.0, "site_moments_μB": {"Ag": [0.06, -0.06], "Pu": [4.36, -4.36], "Se1": [0.13, -0.13], "Se2": [0.12, -0.12]}, "with_spin_orbit": {"sizes_of_spin_moments_μB": {"Pu": 4.09}}, "without_it_on_the_same_k_points": {"sizes_of_spin_moments_μB": {"Pu": 4.36}}, "list_of_orders": [{"order": "the ground state's order (spins opposed in none of the Pu–Pu pairs at 4.15 Å, none at 4.19 Å and all at 7.86 Å)", "energy_meV_per_magnetic_atom": -11.9}, {"order": "spins opposed in half of the Pu–Pu pairs at 4.15 Å, none at 4.19 Å and none at 7.86 Å", "energy_meV_per_magnetic_atom": -4.8}, {"order": "spins opposed in all of the Pu–Pu pairs at 4.15 Å, all at 4.19 Å and none at 7.86 Å", "energy_meV_per_magnetic_atom": -4.4}, {"order": "spins opposed in half of the Pu–Pu pairs at 4.15 Å, none at 4.19 Å and all at 7.86 Å", "energy_meV_per_magnetic_atom": -4.3}, {"order": "parallel spins", "energy_meV_per_magnetic_atom": 0}]}, "ground_state": {"method": "r²SCAN+rVV10", "program": "dft", "energy_above_hull_meV_per_atom": 40}, "notes_on_the_results": {"notes": ["By their coarse meshes of k-points, the list's energies can be several meV off.", "Spins are parallel out to 7.21 Å, and opposed in all of the Pu–Pu pairs at 7.86 Å and in none at 8.31 Å. The spins form alternating (001) layers, 7.5 Å apart.", "This is the lowest state found from 12 collinear starts. The list's distances and energies, per Pu, are from rougher runs with fewer k-points, on the structure relaxed from parallel spins. With the two compared states relaxed and with the full k-points, this state lies 12.3 meV per Pu below parallel spins. The list leaves out further states, from −3.1 up."]}}